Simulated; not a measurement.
{"formula": "Rb4TlBr6", "space_group": "P4/mnc", "property": "Bader charges", "method": {"name": "r²SCAN+rVV10, with Bader's analysis of the density", "program": "our DFT code", "known_error": "In our tests on over 100 crystals, our DFT code's and VASP's mean charges of an element differed by 0.01 e in the median, and by about 0.3 e at most, in perchlorates, where our DFT code's match a calculation with all the electrons."}, "notes": ["Sites are numbered by element in the order of the structure's list, and are given only where an element's atoms differ by 0.05 e or more.", "A Bader charge is not an oxidation state: in a salt it's usually smaller, and in an alloy it also counts how the atoms share the space.", "Our own script averages the atoms' charges, and gives any maximum of the density on a bond between two like atoms of a non-metal or metalloid to those atoms.", "Electrons between the atoms, as in an electride, count as an atom's unless the density has a maximum there.", "The values leave out spin–orbit coupling."], "values": {"mean_charges_e": {"Rb": 0.84, "Tl": 0.76, "Br": -0.69}, "charges_of_unlike_sites_e": {"Br1": -0.55, "Br2": -0.76}, "mean_basin_volumes_Å3": {"Rb": 27.8, "Tl": 25.6, "Br": 40.3}}, "structure": {"cell": {"a": 9.187, "c": 8.971}, "sites": [["Rb", "8g", 0.1546, 0.6546, 0.25], ["Tl", "2a", 0, 0, 0], ["Br", "4e", 0, 0, 0.318], ["Br", "8h", 0.122, 0.3219, 0]], "relaxed_in": "r²SCAN+rVV10", "starting_structure": "a calculated one from the Alexandria database"}, "ground_state": {"method": "r²SCAN+rVV10", "program": "our DFT code", "energy_above_hull_meV_per_atom": 29, "magnetic_order": "none"}, "notes_on_the_results": {"notes": ["The remaining notes are on the crystal's structure and ground state.", "The ground state's Fermi level lies about 0.7 eV above a gap of about 0.8 eV, with 2 electrons between them for every 22 atoms, and about 0.5 eV below a gap of about 3.5 eV, with 2 holes between them for every 22 atoms."]}, "run_times": {"this_property": ["Our DFT code, r²SCAN+rVV10 single point with Bader charges (22 atoms, 128 k-points): 33 s on 16 vCPUs (Intel Xeon)."]}}